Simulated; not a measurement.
{"formula": "Ag4Au2Bi3", "space_group": "C2/m", "property": "electric field gradients and quadrupole couplings", "method": {"name": "r²SCAN", "program": "dft", "known_error": "These runs use's own PAW data, which differ from the ground state's."}, "notes": ["Spin–orbit coupling is left out, which can move the gradients at and beside Au and Bi. In our tests it moved some heavy elements' by next to nothing, and Bi's in Bi₂Se₃ by over half."], "caution": "Some of these results are doubtful; see the notes after them.", "values": {"sites": {"Ag1": {"Vzz_1e21_V_per_m2": 3.35, "asymmetry": 0.07}, "Ag2": {"Vzz_1e21_V_per_m2": 4.66, "asymmetry": 0.42}, "Au": {"Vzz_1e21_V_per_m2": 13.4, "asymmetry": 0.13, "isotope": "197Au", "quadrupole_coupling_size_MHz": 177, "highest_NQR_line_MHz": 88.7}, "Bi1": {"Vzz_1e21_V_per_m2": -30.0, "asymmetry": 0.85, "Vzz_axis": "along b", "isotope": "209Bi", "quadrupole_coupling_size_MHz": 307, "highest_NQR_line_MHz": 48.0}, "Bi2": {"Vzz_1e21_V_per_m2": 3.94, "asymmetry": 0.81, "Vzz_axis": "at 87° to its shortest bond (to Au)", "isotope": "209Bi", "quadrupole_coupling_size_MHz": 40.2, "highest_NQR_line_MHz": 6.33}}}, "structure": {"cell": {"a": 10.657, "b": 4.578, "c": 8.554, "beta": 105.02}, "sites": [["Ag", "4i", 0.0706, 0, 0.6703], ["Ag", "4i", 0.3041, 0, 0.9455], ["Au", "4i", 0.2638, 0, 0.2659], ["Bi", "2a", 0, 0, 0], ["Bi", "4i", 0.3761, 0, 0.6154]], "relaxed_in": "r²SCAN", "starting_structure": "a calculated one from the Alexandria database"}, "ground_state": {"method": "r²SCAN", "program": "dft", "energy_above_hull_meV_per_atom": 137, "magnetic_order": "none"}, "notes_on_the_results": {"notes": ["The gradients are for atoms at rest. Vzz is the tensor's principal value of largest size. A coupling is the size of eQVzz/h, for the isotope's tabulated quadrupole moment Q (Stone, IAEA, INDC(NDS)-0833, 2021, and for Bi arXiv:2503.19488). A site's number counts its element's sites in the structure's order.", "At Bi2, a coarser mesh of k-points changes the gradient by 22%.", "By Löwdin's projections in the DFT code, Bi1's p orbital along the axis of Vzz holds 1.26 electrons, and the two across it 1.15 each on average; Bi2's p orbital along the axis of Vzz holds 1.11 electrons, and the two across it 1.12 each on average. These counts move charge from anions to cations, so they compare only between sites with like neighbours, and to about 0.03 electron. In our tests an imbalance of under 0.2 electron followed the gradient poorly.", "The gradient at Au is less sure than the known error says. Those of linear gold(I) were 11 to 38% too small, and those of square-planar gold(III) up to 1.9 mm/s off, most of all where the measured one is near zero.", "At Ag1, Ag2 and Au, a coarser mesh of k-points may change the gradient by up to a quarter, or by 0.04 × 10²¹ V/m² where it is small.", "Where the asymmetry is near 1, Vzz's sign and axis say little."]}, "run_times": {"this_property": ["r²SCAN single point with electric field gradients (9 atoms, 2,160 k-points): 41 s on 16 vCPUs (Intel Xeon).", "r²SCAN single point with electric field gradients on a coarser k-mesh as a check (9 atoms, 960 k-points): 2.3 min on 4 vCPUs (Intel Xeon).", "r²SCAN single point (9 atoms, 480 k-points): 20 s on 16 vCPUs (Intel Xeon).", "Together these used 25 vCPU-minutes."]}}